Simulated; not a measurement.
{"formula": "V2Te3", "space_group": "C2/m", "property": "magnetic ordering temperature, exchange couplings and magnons", "method": {"name": "r²SCAN linear response, with a classical Monte Carlo", "program": "The DFT code and UppASD 6.0.2"}, "notes": ["The spins are turned slightly, with all the electrons free to relax, and the energy is mapped on E = −Σ J e·e over pairs of unit vectors, so a positive J favours parallel spins.", "The Curie–Weiss temperature is much rougher than an ordering temperature, and can have the wrong sign where couplings compete.", "A coupling's neighbours are the number of such pairs that an atom of its first site has, on average.", "With the same couplings, quantum spins S would have mean-field and Curie–Weiss temperatures (S + 1)/S times as large as these classical ones.", "An element's sites are numbered as they come in the structure.", "The values leave out spin–orbit coupling.", "The remaining notes are on the crystal's structure and ground state.", "Without a U, the gap in r²SCAN+rVV10 of a compound with moments on an open d shell can be several times too narrow.", "r²SCAN+rVV10 can choose the wrong magnetic order, or give one to a crystal that really has none."], "caution": "Some of these results are doubtful; see the notes after them.", "structure": {"cell": {"a": 14.426, "b": 3.519, "c": 12.244, "beta": 123.84}, "sites": [["V", "4i", 0.0769, 0, 0.1306], ["V", "4i", 0.2657, 0, 0.602], ["Te", "4i", 0.0756, 0, 0.3548], ["Te", "4i", 0.3029, 0, 0.2911], ["Te", "4i", 0.3973, 0, 0.0261]], "relaxed_in": "r²SCAN+rVV10", "starting_structure": "a calculated one from the Open Quantum Materials Database"}, "values": {"neel_temperature_K": 413, "mean_field_temperature_K": 1070, "curie_weiss_temperature_K": -515, "model_keeps_the_order": true, "magnon_bandwidth_meV": 413, "fastest_magnon_speed_km_per_s": 99, "slowest_magnon_speed_km_per_s": 18, "mean_spins_with_what_they_induce_μB": {"V1": 1.54, "V2": 1.4}, "chief_couplings": [{"pair": "V1–V1", "distance_Å": 2.69, "neighbours": 1, "spins": "opposed", "J_meV": -159.4}, {"pair": "V1–V1", "distance_Å": 3.52, "neighbours": 2, "spins": "parallel", "J_meV": 23.6}, {"pair": "V2–V2", "distance_Å": 2.88, "neighbours": 2, "spins": "opposed", "J_meV": -107.3}, {"pair": "V2–V2", "distance_Å": 3.52, "neighbours": 2, "spins": "parallel", "J_meV": -6.6}, {"pair": "V2–V2", "distance_Å": 5.75, "neighbours": 2, "spins": "opposed", "J_meV": -10.1}, {"pair": "V2–V2", "distance_Å": 6.61, "neighbours": 1, "spins": "opposed", "J_meV": 1.3}, {"pair": "V1–V2", "distance_Å": 3.27, "neighbours": 2, "spins": "parallel", "J_meV": 34.9}, {"pair": "V1–V2", "distance_Å": 4.82, "neighbours": 1, "spins": "opposed", "J_meV": -18.4}]}, "ground_state": {"method": "r²SCAN+rVV10", "program": "dft", "energy_above_hull_meV_per_atom": 145, "magnetic_order": "antiferromagnetic"}, "notes_on_the_results": {"notes": ["In this calculation it is an insulator, with a gap of 0.32 eV. That is judged on a k-mesh, between whose points so narrow a gap may close. The moments on Te1 (0.10 μB) and Te2 (0.14 μB) count as induced, and not as spins. Induced moments are by Hirshfeld's partitioning.", "All of one atom's couplings add up to: V1 +268, V2 +283 meV. In such a sum each counts as positive where it favours this order. The model fades them out between 7 and 14 Å, and each sum is of the faded ones, though the chief couplings are given whole. In the model, parallel spins lie 207 meV per spin above this order, with the structure held.", "In the model this order is stable against every small turn, so no spiral, canting or other order lies lower.", "In one direction its order has next to no stiffness, since its layers or chains are hardly coupled or since couplings cancel, and a lone layer or chain of such spins never quite orders. So the Monte Carlo's figure is only an estimate: the temperature at which the order spreads across the finite sample that was simulated, or across one of its layers. Whether and where the real crystal orders would depend on its anisotropy and on quantum fluctuations, which are left out.", "The magnons are from linear spin-wave theory without anisotropy. The highest magnons lie above this calculation's gap of about 0.32 eV, though the theory assumes that they lie far below the electrons' own excitations. So their bandwidth may be far too high.", "The response is on a k-mesh of 135 points, with a smearing of 0.05 eV.", "The remaining notes are on the crystal's structure and ground state.", "Another structure of this formula, one built by analogy in space group P-1, lies 140 meV per atom below the crystal."]}, "run_times": {"this_property": ["r²SCAN single point (10 atoms, 81 k-points, spin-polarised, light settings): 24 s on 4 vCPUs (AMD EPYC).", "r²SCAN single point with exchange couplings (10 atoms, 135 k-points, spin-polarised): 6.5 min on 16 vCPUs (Intel Xeon).", "UppASD, classical Heisenberg Monte Carlo temperature scan with the model's ground state and spin waves (4 spins and 333 couplings per cell, supercells of some thousands of spins): 3.4 min on 2 vCPUs (AMD EPYC).", "Together these used 1.9 vCPU-hours."]}}